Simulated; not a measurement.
{"formula": "MgHfMoO6", "space_group": "P4_2nm", "property": "point defect", "of": {"defect": "O vacancy", "site": ["O", "4c", 0.2119, 0.2119, 0.1702]}, "method": {"name": "HSE06 supercell at one k-point, with the atoms held where r²SCAN left them after a search in PBEsol, and corrected for its size", "program": "VASP 6.6.1, with our DFT code for the band gap and the permittivities, and pydefect 0.10.1 for the correction", "known_error": "Seven anion vacancies' levels were 0.5 eV from measured ones on average."}, "notes": ["In such a compound of Mo, HSE06's gap may be too wide as well as too narrow, and the levels' depths err with it.", "The remaining notes are on the crystal's structure and ground state.", "The gap in r²SCAN is typically 20 to 30% too narrow, by our tests."], "caution": "Some of these results are doubtful; see the notes after them.", "structure": {"cell": {"a": 4.736, "c": 9.207}, "sites": [["Mg", "2a", 0, 0, 0], ["Hf", "2a", 0, 0, 0.3319], ["Mo", "2a", 0, 0, 0.6672], ["O", "4c", 0.1904, 0.1904, 0.5139], ["O", "4c", 0.1921, 0.1921, 0.8217], ["O", "4c", 0.2119, 0.2119, 0.1702]], "relaxed_in": "r²SCAN", "starting_structure": "a calculated one from the Alexandria database"}, "values": {"host_band_gap_eV": 3.08, "stable_charges": [2, 1, 0], "further_charges_may_be_stable": true, "transition_levels": [{"charges": "+2/+1", "above_valence_band_eV": 2.47, "below_conduction_band_eV": 0.61}, {"charges": "+1/0", "above_valence_band_eV": null, "below_conduction_band_eV": null}]}, "ground_state": {"method": "r²SCAN", "program": "our DFT code", "energy_above_hull_meV_per_atom": 98, "magnetic_order": "none"}, "notes_on_the_results": {"notes": ["Charges from +2 to 0 were calculated, in a supercell of 72 atoms whose images lie 9.5 Å apart. There, at one mean-value k-point, away from Γ, VASP relaxed seven defect structures with PBEsol, and then, with r²SCAN, the best at each charge that the defect held. A relaxation stops, often at its first step in the second functional, once it is predicted to gain under 4 meV more in the first or 8 meV in the second, and that gain is counted. One that runs out of steps may have up to 50 meV left. The size correction (after Kumagai and Oba) uses a static permittivity taken as 35 to 47 by axis. In our DFT code's perturbation theory with r²SCAN a polar vibration is too near zero in frequency to fix the permittivity, and that vibration is taken as real and very soft. Of three sites it is on the one that is lowest at a charge of +2, by 0.19 and 0.27 eV in PBEsol. Its other charges were started only there, and on another site its levels may differ.", "VASP then ran HSE06 on two of the defect's structures and on the perfect cell, with the atoms held. Those are the states that were stable in r²SCAN or might become so, and the hybrid hasn't tested any other charge. The valence-band top is the perfect cell's highest level, moved by r²SCAN's step from its k-point to the true top, and the gap of 3.1 eV is HSE06's by our DFT code. These values leave out spin–orbit coupling, which hardly changes the ground state's gap.", "As the Fermi level rises through the gap, the defect's charge goes from +2 to +1, then 0. (+2/+1) lies 2.47 eV above the valence-band top and 0.61 eV below the conduction-band bottom. (+1/0) isn't settled: at a charge of 0, a further electron may well be held like the one before it, but this method can't show by how much. It isn't known whether the defect can turn negative.", "Counting from the valence-band top, the study from r²SCAN's energies, in the same gap, has (+2/+1) at 2.20 eV; (+1/0) not settled. That study's energy at a charge of +1 isn't plain r²SCAN's, whose self-interaction tends to spread a carrier. The trapped electron's energy is taken from its orbital, as calculated in the same structure without that carrier.", "At a charge of +2, its nearest Mo (at first 1.93 Å away) moves about 0.35 Å outwards, its nearest Hf (at first 2.06 Å away) moves about 0.35 Å outwards, and its nearest Mg (at first 2.11 Å away) moves about 0.2 Å outwards. At a charge of +1, with one unpaired electron and 84% of the atoms' spin on one Mo, its nearest Mo (at first 1.93 Å away) moves about 0.4 Å outwards, its nearest Hf (at first 2.06 Å away) moves about 0.35 Å outwards, and its nearest Mg (at first 2.11 Å away) moves about 0.2 Å outwards.", "With self-interaction taken out, the study in r²SCAN traps an electron 0.88 eV from the conduction-band bottom, at a charge of +1. Methods can differ by half an eV or more on such a carrier, even on one structure."]}, "run_times": {"this_property": ["Our DFT code, r²SCAN single point (18 atoms, 75 k-points): 22 s on 4 vCPUs (Intel Xeon).", "Our DFT code, HSE06 single point with band energies (18 atoms, 75 k-points, bands at 2 k-points): 39 s on 16 vCPUs (AMD EPYC).", "Our DFT code, r²SCAN single point with band energies (18 atoms, 108 k-points, bands at 4 k-points): 36 s on 4 vCPUs (Intel Xeon).", "Our DFT code, r²SCAN DFPT Γ-point phonons, permittivity and Born charges with their ground state (18 atoms, 64 k-points, further k-points of its own for the field's response): 77 s on 16 vCPUs (Intel Xeon).", "Our DFT code, r²SCAN DFPT Γ-point phonons with their ground state (18 atoms, 294 k-points): 3.0 min on 16 vCPUs (AMD EPYC).", "pydefect, finite-size charge corrections, 11 runs: 1 to 3 s each on 4 vCPUs, summing to 24 s.", "Its runs, timed or not, include those on the perfect crystal, and the semilocal search for the defect's structures."]}}